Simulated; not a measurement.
{"material": "amorphous Hf₄₂La₃₁Al₁₅Zr₁₂ oxide", "nominal_atomic_percent": {"Al": 5.42, "Hf": 15.16, "La": 11.19, "O": 63.9, "Zr": 4.33}, "how_its_cells_were_made": "The learned potential PET-MAD-S 1.6 cooled 6 melts of about 99 atoms (starting temperature 4100 to 4500 K) at 90 to 99 K/ps, with its pressure corrected to DFT's, to 45% of their starting temperature, and then to 300 K in a few ps. VASP, in r²SCAN+rVV10 without spin, then relaxed each glass's atoms and volume at 0 K. Springs kept the hot anions from pairing. So fast a quench leaves more disorder than a real glass has, and the composition may really crystallise or unmix.", "cell": "Number 4 of 6. One cell's values scatter about the glass's.", "atoms_in_the_cell": {"Al": 5, "Hf": 15, "La": 11, "O": 62, "Zr": 4}, "structure": {"method": "A learned potential's quench, last relaxed in r²SCAN+rVV10 by our DFT code.", "cubic_cell_side_angstrom": 10.983, "positions_angstrom": {"Al": [[7.14, 7.04, 5.48], [9.97, 9.37, 10.06], [3.66, 1.1, 4.59], [9.97, 10.26, 6.74], [6.21, 6.52, 8.09]], "Hf": [[1.51, 6.4, 2.76], [1.43, 2.19, 7.25], [1.15, 10.24, 1.34], [0.93, 7.04, 10.48], [7.47, 10.89, 1.01], [5.34, 9.36, 3.78], [8.45, 10.16, 3.98], [4.21, 8.27, 7.18], [5.58, 6.48, 2.41], [7.43, 5.89, 10.7], [9.97, 7.32, 4.78], [4.48, 1.29, 7.9], [3.67, 4.1, 2.9], [4.44, 8.55, 0.07], [9.73, 6.32, 8.61]], "La": [[3.99, 1.28, 0.77], [0.71, 2.16, 3.65], [8.91, 4.12, 6.3], [3.88, 5.1, 10.08], [7.82, 3.04, 2.47], [0.65, 3.39, 0.46], [1.85, 9.93, 8.75], [1.69, 5.72, 6.66], [6.93, 9.49, 8.83], [7.06, 2.77, 9.46], [1.83, 9.35, 4.65]], "O": [[0.21, 0.42, 7.41], [8.8, 4.61, 8.66], [1.77, 8.45, 2.41], [6.03, 7.36, 4.14], [3.41, 2.16, 3.25], [8.3, 8.44, 5.32], [0.71, 10.85, 3.19], [6.65, 5.54, 6.55], [3.84, 4.54, 4.91], [7.8, 7.08, 8.89], [8.65, 0.61, 2.54], [7.66, 2.73, 4.87], [3.14, 3.44, 7.45], [5.36, 6.51, 0.34], [2.79, 7.52, 10.21], [9.54, 6.43, 10.81], [5.7, 4.5, 2.67], [3.84, 10.66, 3.56], [8.95, 0.23, 5.67], [6.26, 7.93, 6.88], [0.76, 5.66, 9.01], [1.63, 4.33, 3.1], [8.44, 0.98, 10.43], [2.14, 1.11, 5.55], [0.31, 2.58, 9.04], [6.06, 5.11, 9.25], [8.47, 5.97, 4.75], [5.77, 10.08, 10.89], [8.49, 9.21, 0.03], [7.54, 6.69, 1.62], [1.29, 5.67, 0.82], [3.36, 3.65, 0.81], [7.1, 9.52, 2.53], [7.67, 4.1, 0.33], [10.8, 8.16, 9.06], [6.06, 2.92, 7.27], [10.96, 8.6, 0.57], [4.2, 6.07, 7.49], [4.84, 1.4, 5.83], [10.78, 9.04, 5.83], [6.31, 1.51, 1.32], [9.25, 10.09, 8.39], [2.58, 1.07, 8.54], [4.08, 8.72, 5.27], [2.23, 8.09, 7.22], [10.17, 3.07, 2.11], [5.21, 7.85, 9.15], [6.57, 10.66, 4.79], [2.9, 10.03, 0.21], [10.39, 6.47, 2.78], [4.77, 8.44, 2.02], [3.55, 6.14, 2.56], [0.39, 3.47, 6.07], [1.14, 6.9, 4.72], [8.64, 1.98, 7.64], [0.07, 10.76, 10.33], [10.25, 6.26, 6.68], [9.73, 8.82, 3.21], [4.17, 10.11, 7.98], [1.56, 1.32, 1.17], [4.8, 2.21, 9.68], [6.41, 0.53, 7.95]], "Zr": [[9.9, 1.15, 8.99], [9.29, 7.68, 1.6], [7.06, 1.27, 6.1], [4.87, 4.36, 6.52]]}}, "density": {"method": "The volume that VASP's r²SCAN+rVV10 gave after the learned potential's quench.", "known_error": "It was 4% from the measured density (root mean square) in 45 oxide glasses and dense films.", "g_per_cm3": 7.14}, "thermal_conductivity": {"method": "Calculated by the harmonic theory of Allen and Feldman, in r²SCAN+rVV10 without spin, by our plane-wave PAW DFT code. That relaxed the cell's atoms again at its volume, to 0.003 eV/Å, and found its force constants by perturbation theory, at 500 eV and Γ. They were interpolated to 4×4×4 wavevectors, with the long-ranged forces of the Born charges. A mode's diffusivity sums its couplings to the others by the heat flux, and we gave that sum's delta function a Gaussian's standard deviation of 1.1 meV, which is four spacings of the lower half of the modes. The modes have Bose–Einstein statistics, and the structure is frozen at every temperature. Anharmonicity, the long free paths of sound waves, any electrons' heat and a film's interfaces are left out.", "known_error": "It usually reads low, and it failed its check on films. For about 55 bulk oxide glasses at room temperature, it gave a median 0.8 of the measured value, and 0.65 to 1.1 for eight in ten. About a quarter of those were measured as diffusivities, which we multiplied by our own heat capacities. For 19 oxide and nitride films the median was 0.8 too, but that range was 0.5 to 1.6, and it predicted the changes between one laboratory's films no better than assuming none. In–Zn and In–Ga–Zn oxides read 0.45 to 0.75, and no oxide of Hf or Zr could be checked. Other temperatures are nearly unchecked, and the cold values can be much lower still, as Si₃N₄'s was at 100 K.", "at_300_k_w_per_m_k": 0.76, "along_x_y_and_z_at_300_k_w_per_m_k": [0.77, 0.76, 0.751], "by_temperature_w_per_m_k": {"100 K": 0.383, "150 K": 0.527, "200 K": 0.632, "250 K": 0.708, "300 K": 0.76, "400 K": 0.826, "500 K": 0.861, "600 K": 0.883}}, "dielectric_response": {"method": "Perturbation theory in r²SCAN+rVV10 by our DFT code, on a shifted 2×2×2 mesh, with the ions' part from the harmonic modes at Γ. One soft mode can dominate that part in a cell.", "known_error": "These weren't themselves checked against measurements. In 356 oxide cells both constants were a median 2% above those of a method in VASP, whose static constant erred by about 25% against measured oxides. That one was 1.6 to 1.8 times too high for five of nine films with much La or Zr, and only 0.4 to 0.6 of the four highest measured constants, those of Nb₂O₅, SrTa₂O₆, LaLuO₃ and a bismuth borate.", "electronic_dielectric_constant": 4.11, "static_dielectric_constant": 20.9, "mean_born_charges_e": {"Al": 2.89, "Hf": 4.84, "La": 4.18, "O": -2.47, "Zr": 4.97}}, "run_times": ["r²SCAN+rVV10 relaxation, perturbation theory with a field and Allen–Feldman sums in our DFT code (97 atoms): 663 s on 16 vCPUs (AMD EPYC)."]}